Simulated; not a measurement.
{"film": "amorphous In–Ga oxide (In:Ga = 1:2)", "defect": "one added H", "method": "Plane-wave PAW DFT in VASP 6.6.1, with the potentials In_d, Ga_d_GW, Zn, O and H, at 450 eV, in a periodic amorphous cell of about 72 metal atoms, made self-consistent at the one k-point (¼, ¼, ¼). Each run begins with a rough one in PBEsol, which in a charged cell gives a BRMIX warning, as it starts from neutral atoms. Every run is a single point at a structure that r²SCAN relaxed in our DFT code, in a cell that a learned potential had quenched. A defect's structure is a minimum from a search about one site. It needn't be the lowest there, nor its charge the stable one. The cell has one defect for about 100 O, and a uniform background cancels any charge. Its O are matched to the perfect film's by the least movement, which also names any vacant site, and a distance from the defect is from the nearest of that site and its H. r²SCAN and LAK are meta-GGAs, and HSE06 is a screened hybrid. A quadrupole coupling, as NMR sees it, is C_Q = eQV_zz/h, where V_zz is the largest principal value in size of the electric field gradient at the nucleus, with the atoms at rest and no spin. η is that tensor's asymmetry, from 0 to 1, and near 1 the sign of C_Q means little. Q is 2.85783 for ²H, −25.58 for ¹⁷O, 772 for ¹¹⁵In, 107 for ⁷¹Ga and 122 for ⁶⁷Zn, in mb (Pyykkö, Mol. Phys. 116, 1328, 2018), the last good to 8%. The cores are frozen, so their polarisation is left out. The atoms described are any H, any hydroxyl's O, the nearest metal to any H on metal and, where electrons are trapped, the nearby metal or pair of metals whose spheres gain most s electrons in r²SCAN. Beside an H, those must also match the metals that hold the electrons in our DFT code. If that leaves no O or no metal, the most changed one is added, which is that within 4 Å whose 1s level the defect moves most, up or down. In, Ga and Zn count as bonded to O within 2.65, 2.35 and 2.5 Å, and to H within 2.45, 2.2 and 2.25, and H to O within 1.3.", "film's_making": "The film is modelled by 8 cubic, periodic and stoichiometric cells of 180 atoms, with no surface and no hydrogen of their own. A learned potential cooled each from a melt, at 10 K/ps from 1,900 to 700 K, at no pressure. r²SCAN relaxed the cells to zero pressure, though a cube keeps a shear stress of about 1 GPa, and aged them: it put a vacancy (neutral, and +2) or a proton at each O, or a hydride beside each metal atom, relaxed, undid that and relaxed again, and kept any form that was over 0.04 eV lower with no O–O or metal–metal bond. A wider search can still find lower ones. A sputtered or ALD film isn't made so, and its structure may differ.", "known_errors": "Against PySCF's r²SCAN with all electrons in 11 small molecules, the gradients at In, Ga and Zn were on average 10 to 12% too small with the usual potentials, and 2 to 4% with semicore ones, which free the next s and p shells. With either they were about 4% too small at O, and 3% too large at H. In four cells of amorphous InGaZnO₄, semicore potentials raised In's by 10%, Ga's by 9% and Zn's by 4%. No value here is corrected for that. In five defects' cells with the usual potentials, a cutoff of 600 eV or four k-points moved an element's in r²SCAN by under 1% on average. No larger cell was tried, and no second code has repeated a film.", "lab_check": "Against seven measured couplings of Zn, Ga and O in crystalline oxides and hydroxides, r²SCAN's median miss was 20%, which misses our bar of 15%, LAK's 20% and HSE06's 18%. r²SCAN's were 20 to 26% too small at three Ga, 43% at the one Zn, and up to 17% too large at three O. With semicore potentials, which we tried afterwards, its median miss was 18%. We found none at In or H, or in a film.", "series": "Quadrupole couplings: added H atoms in amorphous In–Ga oxide (In:Ga = 1:2)", "cell": {"name": "cell 5, site 87", "atoms_with_no_defect": "In24 Ga48 O108", "side_Å": 13.04, "film's_density_g/cm³": 5.82}, "charge": "+1", "hydrogen_is": "a hydroxyl", "atoms_within_4_Å_of_the_defect_or_described_below,_by_their_numbers_in_this_cell,_xyz_in_Å": "H 180: 0.00 0.00 0.00; O 178: -0.54 -0.14 0.83; O 97: 0.34 0.93 -1.31; Ga 48: -0.09 2.24 -0.09; Ga 55: -2.16 -1.00 0.33; Ga 69: 0.11 -1.56 2.00; O 158: -1.76 -1.47 -1.40; O 100: 1.40 2.13 1.08; In 4: -0.89 -0.09 -2.72; O 140: -1.91 2.16 0.28; O 87: 1.32 -2.58 1.10; O 98: 1.97 -1.83 -1.62; O 145: 3.00 0.56 -0.74; O 133: 1.28 -0.39 2.89; O 179: -1.59 -2.27 1.57; Ga 66: 2.06 0.88 -2.36; Ga 51: 1.21 1.47 2.80; Ga 34: 3.39 -1.20 -0.47; O 156: 0.98 0.01 -3.63; O 78: -0.54 1.77 3.28; In 12: 1.11 -3.52 -0.72; Ga 33: 3.17 2.02 0.39; O 73: -1.87 1.78 -2.93", "nuclei": [{"nucleus": "²H of atom 180", "is": "a hydroxyl's H", "neighbours_(and_how_many_O_each_metal_has)": "nearest O at 1.002 and 1.64 Å; its O has Ga at 1.90 Å (4 O), Ga at 1.95 Å (5 O)", "C_Q_MHz": {"r²SCAN": 0.185, "LAK": 0.182, "HSE06": 0.186}, "η": {"r²SCAN": 0.01, "LAK": 0.01, "HSE06": 0.01}}, {"nucleus": "¹⁷O of atom 178", "is": "a hydroxyl's O", "neighbours_(and_how_many_O_each_metal_has)": "Ga at 1.90 Å (4 O), Ga at 1.95 Å (5 O); H at 1.002 Å", "from_the_defect_Å": 1.0, "in_the_perfect_film": "Ga at 1.84 Å (4 O), Ga at 1.86 Å (4 O), Ga at 2.00 Å (5 O)", "moved_from_there_Å": 0.33, "in_the_perfect_film_in_r²SCAN": {"C_Q_MHz": 5.13, "η": 0.27}, "C_Q_MHz": {"r²SCAN": 4.92, "LAK": -4.94, "HSE06": 4.96}, "η": {"r²SCAN": 0.91, "LAK": 1.0, "HSE06": 0.9}}, {"nucleus": "⁷¹Ga of atom 48", "is": "the most changed metal within 4 Å", "neighbours": "O at 1.84, 1.86, 1.86 and 1.89 Å; nearest metal Ga at 3.22 Å", "from_the_defect_Å": 2.24, "in_the_perfect_film": "O at 1.82, 1.91, 1.93, 1.99 and 2.00 Å; nearest metal Ga at 3.19 Å", "moved_from_there_Å": 0.29, "in_the_perfect_film_in_r²SCAN": {"C_Q_MHz": -7.9, "η": 0.53}, "C_Q_MHz": {"r²SCAN": 17.2, "LAK": 17.1, "HSE06": 17.6}, "η": {"r²SCAN": 0.22, "LAK": 0.23, "HSE06": 0.23}}], "other_atoms_within_4_Å": {"columns": "the atom (and its neighbours), its distance from the defect in Å, C_Q in MHz in the perfect film in r²SCAN, the same here in r²SCAN, LAK and HSE06, and η here in r²SCAN", "rows": ["O 97 (InGa2) 1.64 3.72 3.59 3.32 3.76 0.95", "Ga 55 (4 O) 2.40 23.4 26.9 27.1 27.9 0.70", "Ga 69 (5 O, was 4 O) 2.54 26.3 -15.4 -15.5 -16.1 0.76", "O 158 (In2Ga) 2.69 6.05 5.99 5.56 6.25 0.21", "O 100 (Ga3) 2.77 6.34 6.68 6.29 6.85 0.06", "In 4 (5 O) 2.86 178 132 131 139 0.77", "O 140 (In2Ga) 2.90 5.89 5.96 5.57 6.22 0.26", "O 87 (In2Ga, was In2Ga2) 3.10 -2.03 4.41 4.02 4.68 0.54", "O 98 (InGa2) 3.14 3.68 4.59 4.39 4.70 0.32", "O 145 (Ga3) 3.14 6.19 6.10 5.69 6.32 0.32", "O 133 (Ga3) 3.18 5.35 4.94 4.63 5.14 0.46", "O 179 (Ga3) 3.19 4.81 4.12 3.81 4.29 0.40", "Ga 66 (5 O) 3.25 -9.2 -13.6 -13.8 -14.0 0.84", "Ga 51 (4 O) 3.38 11.1 8.6 8.5 9.0 0.36", "Ga 34 (4 O, was 5 O) 3.63 16.8 24.9 25.1 25.8 0.34", "O 156 (In2Ga) 3.76 4.99 4.82 4.43 5.09 0.54", "O 78 (In2Ga) 3.76 6.08 5.95 5.52 6.18 0.38", "In 12 (5 O) 3.76 390 401 396 418 0.61", "Ga 33 (4 O) 3.78 -15.4 -16.2 -16.2 -16.7 0.43", "O 73 (In2Ga) 3.91 4.66 3.98 3.65 4.21 0.48"]}, "run_times": ["r²SCAN ground state, with core levels and field gradients, in VASP, 2 runs (180 to 181 atoms): 662 to 728 s each on 16 vCPUs (Intel Xeon).", "LAK ground state, with core levels and field gradients, in VASP (181 atoms): 679 s on 16 vCPUs (Intel Xeon).", "HSE06 ground state, with core levels and field gradients, in VASP (181 atoms): 3,755 s on 16 vCPUs (AMD EPYC)."]}